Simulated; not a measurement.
{"formula": "GdV2O4", "space_group": "C2", "property": "a calculation that gave no result", "of": {"calculation": "a search for hops corrected by DFT", "settings": {"ion": "O", "by": "vacancy", "directions": 1}}, "method": {"name": "a search for hops corrected by DFT, for the crystal as relaxed in r²SCAN+U (U = 1 eV on V)", "program": "UPET 0.3.1, and the DFT code"}, "notes": ["The remaining notes are on the crystal's structure and ground state.", "In our tests on oxides, the gap in r²SCAN with a U missed measured ones by 0.5 eV on average, and was about as often too wide as too narrow.", "r²SCAN+U can choose the wrong magnetic order, or give one to a crystal that really has none.", "With a U, an order of the d orbitals can distort a crystal far more than it really does."], "caution": "The crystal's structure or ground state is in some doubt; see the notes after the results.", "structure": {"cell": {"a": 9.51, "b": 6.943, "c": 6.81, "beta": 134.21}, "sites": [["Gd", "2a", 0, 0, 0], ["Gd", "2b", 0, 0.2473, 0.5], ["V", "4c", 0.0063, 0.6254, 0.7544], ["V", "4c", 0.2478, 0.8696, 0.7538], ["O", "4c", 0.0019, 0.3365, 0.1851], ["O", "4c", 0.0021, 0.9128, 0.3186], ["O", "4c", 0.1827, 0.5818, 0.681], ["O", "4c", 0.1831, 0.6585, 0.1854]], "relaxed_in": "r²SCAN+U (U = 1 eV on V)", "starting_structure": "a calculated one from the Open Quantum Materials Database"}, "ground_state": {"method": "r²SCAN+U", "program": "dft", "energy_above_hull_meV_per_atom": 54, "magnetic_order": "antiferromagnetic"}, "notes_on_the_results": {"notes": ["No barrier is given for O by vacancies, since DFT didn't settle the vacancy in 10 steps from the learned potential's structure. The search ran in the learned potential PET-OMat, in a supercell of 112 atoms that repeats every 11.8 Å, with the crystal's lattice held. The vacancy is made by removing O²⁻, against a uniform background charge. In PET-OMat the perfect supercell is slightly unstable: relaxed from small random shifts, its atoms end up to 0.13 Å from their sites, and its energy falls by 1.9 meV per atom, or 0.21 eV in all. The hops are those of the distorted supercell, with one of each kind standing for the rest. As the potential relaxes it in this supercell, without DFT, the vacancy is lowest at O4. It is as low at O2, as low at O1, 0.01 eV higher at O3 and 0.01 eV higher at O4. In r²SCAN+U, O1 is the lowest, and O2 is 0.04 eV higher, O3 is 0.08 eV higher, O2 is 0.09 eV higher, O4 is 0.13 eV higher, O4 is 0.16 eV higher, O3 is 0.17 eV higher and O1 is 0.55 eV higher. Energies are counted from the vacancy's lowest form, and the potential's values, in the same supercell, are in brackets. Those values and all of the potential's other figures below come from structures that the potential relaxed and DFT didn't. The vacancy's hops calculated in r²SCAN+U are one from O4 to O4, of 2.50 Å along [101], with its saddle at 0.70 eV (1.21); one from O2 to O2, of 2.50 Å along c, at 0.92 eV (1.24); one from O2 to O4, of 3.02 Å, at 1.51 eV (1.23); one from O2 to O4, of 3.01 Å, at 2.15 eV (1.26). DFT's steps broke off before they had settled the form that is 0.16 eV higher, the form that is 0.09 eV higher, the form that is 0.17 eV higher, the form that is 0.55 eV higher, the saddle at 0.70 eV, the saddle at 0.92 eV, the saddle at 2.15 eV and the saddle at 1.51 eV, so each of those energies is only the last step's, and is no result. The potential's own energies, on structures that it relaxed and DFT didn't, give 1.26 eV in this supercell. DFT has no energy for the saddle that limits the path, so none of its figures counts as a value. In the supercell the potential has 1.26 eV for the saddle that limits its own easiest path, and on the same structures, with no atom moved, a second potential, MACE-MPA-0, has 0.90 eV.", "The remaining notes are on the crystal's structure and ground state.", "The crystal's structure is within 0.1 Å of space group Fddd.", "The crystal's relaxation began in space group I4_1/amd with 14 atoms in the primitive cell, and didn't keep that symmetry.", "Against the structure on which the magnetic orders were first compared, the lowest one's relaxation strains the crystal by up to 3.4% and shifts atoms by up to 0.05 Å."]}, "run_times": {"this_calculation": ["The learned potential PET-OMat, relaxations and nudged elastic bands for a vacancy's hops, then single points of the smaller cell in MACE-MPA-0 (111 atoms, at least 41 paths, minima and saddles relaxed again with 223 atoms): 60 min on 16 vCPUs (AMD EPYC).", "The learned potential PET-OMat, finite-difference Hessian to precondition DFT's steps, 12 runs (111 atoms): 2.4 to 2.7 min each on 4 vCPUs (AMD EPYC), summing to 30 min.", "r²SCAN+U single point, 132 runs (111 atoms, 8 k-points, spin-polarised, charged cell): 2.5 to 13 min each on 16 vCPUs, summing to 9.9 h.", "Together these used 177 vCPU-hours."]}}